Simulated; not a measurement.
{"formula": "CsNbOCl4", "space_group": "C2", "property": "effective masses", "method": {"name": "r²SCAN+rVV10 without spin–orbit coupling or phonons, as the bare bands' conductivity masses, averaged over each edge's carriers at 300 K", "program": "The DFT code and BoltzTraP2 26.3.1"}, "notes": ["A carrier's mass is the harmonic mean over directions.", "The distance to the next band is the least at one k-point, among the states within 0.1 eV of the edge.", "Coordinates of k are in the reciprocal axes of the conventional cell.", "The remaining notes are on the crystal's structure and ground state.", "The gap of a halide in r²SCAN+rVV10 is typically 25 to 35% too narrow, by our tests."], "caution": "Some of these results are doubtful; see the notes after them.", "structure": {"cell": {"a": 12.009, "b": 4.061, "c": 7.971, "beta": 111.18}, "sites": [["Cs", "2a", 0, 0, 0], ["Nb", "2b", 0, 0.5691, 0.5], ["O", "2b", 0, 0.9997, 0.5], ["Cl", "4c", 0.1422, 0.4923, 0.3593], ["Cl", "4c", 0.1562, 0.4958, 0.7903]], "relaxed_in": "r²SCAN+rVV10", "starting_structure": "a calculated one, made by putting other elements into a structure from the Materials Project or the Crystallography Open Database and relaxing it with the learned potential PET-OMat"}, "values": {"electron_mass_mₑ": 4.0, "electron_masses_by_direction_mₑ": {"at 10° from the normal to the ab plane": 1.9, "along b": 5.5, "at 10° from a": 19}, "electron_density_of_states_mass_mₑ": 4.2, "effective_density_of_conduction_states_at_300_K_per_cm3": 2.2e+20, "conduction_bottom_at": "zone-boundary point k = (1, 0, 0)", "distance_to_the_next_conduction_band_eV": 0.62, "hole_mass_mₑ": 3.2, "hole_masses_by_direction_mₑ": {"at 8° from a": 1.8, "along b": 4.9, "at 8° from the normal to the ab plane": 5.2}, "hole_density_of_states_mass_mₑ": 6.5, "effective_density_of_valence_states_at_300_K_per_cm3": 4.1e+20, "valence_top_at": "zone-boundary point k = (1, 0, −0.5)", "distance_to_the_next_valence_band_eV": 0.04}, "ground_state": {"method": "r²SCAN+rVV10", "program": "dft", "energy_above_hull_meV_per_atom": 15, "magnetic_order": "none"}, "notes_on_the_results": {"notes": ["The remaining notes are on the crystal's structure and ground state.", "The crystal's strongest bonds, judged by their lengths, formed layers before its relaxation, and now form a three-dimensional network.", "Another structure of this formula, one built by analogy with a form of TlNbOCl₄, in space group Pbca, lies 9 meV per atom below the crystal."], "on_the_method": {"known_error": "We have no test on bands as narrow as its electrons' and holes', whose masses depend strongly on the functional, and whose real carriers often hop as small polarons."}}, "run_times": {"this_property": ["r²SCAN+rVV10 single point with band energies (7 atoms, 60 k-points, bands at 86 k-points): 10 s on 4 vCPUs (AMD EPYC).", "r²SCAN+rVV10 single point with band energies, 4 runs (7 atoms, 60 k-points): from 5 s (bands at 301 k-points) to 8 s (bands at 263 k-points) on 16 vCPUs (AMD EPYC), summing to 25 s.", "BoltzTraP2, band interpolation and Boltzmann transport (7 atoms, 5 bands, 610 irreducible k-points): 8 s on 4 vCPUs (Intel Xeon).", "Together these used 7.9 vCPU-minutes."]}}